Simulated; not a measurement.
{"film": "Ir", "face": "Ir(111)", "precursor": "Ir(hfac)(CO)2", "co_reactants": ["SiH(CH3)3"], "abbreviations": {"Hhfac": "hexafluoroacetylacetone (enol), C5H2O2F6", "hfac": "hexafluoroacetylacetonate, C5HO2F6"}, "about": "A calculated cycle of thermal atomic layer deposition (ALD), in growth on one face of the film itself, so it says nothing of nucleation on another material. Its values are calculated, and use a measurement only where they say so. The precursor and the process may never have been tried, and volatility wasn't calculated. * marks an adsorbed species, (g) a gas and (s) a solid. Formulas show which atoms are joined, and no multiple bonds.", "caveat": "In rev-vdW-DF2's tests of this slab with Cl, CO and an adatom, a finer k-mesh than the energies' moved an energy of adsorption by up to 0.02 eV (1.0%), a wider cell (where the site was the same) by 0.05 eV (2.3%), and more held layers by 0.06 eV (2.9%), where the percentages are of those energies' mean size.", "series": ["Thermal ALD on Ir(111) with SiH(CH3)3, in which the metal's precursor changes", "Thermal ALD on Ir(111) from Ir(hfac)(CO)2, in which the co-reactant changes", "Thermal ALD from Ir(hfac)(CO)2 and SiH(CH3)3, in which the film or its face changes"], "conditions": "Ir(hfac)(CO)2 at 10 Pa for 2 s, then SiH(CH3)3 at 100 Pa for 10 s, each followed by 5 s in vacuum.", "method": {"slab": "The slab was cut from the crystal at rev-vdW-DF2's lattice (a = 3.859 Å), and is 11.1 Å thick, with its lowest 67% of atoms held.", "dft": "Plane-wave PAW DFT in our DFT code. Each adsorbed fragment and each step was calculated alone on a slab about 11 to 14 Å wide. Learned potentials proposed poses and paths, and rev-vdW-DF2 gave the structures and the adsorbates' harmonic vibrations. r²SCAN+rVV10, optB88-vdW and RPBE are single points on those. optB88-vdW is close kin to rev-vdW-DF2, so their agreement shows little. RPBE has no dispersion, and can leave a molecule unbound on those structures, which acts as a false barrier to its landing, so its kinetics means little for bulky precursors.", "network": "The steps were listed by rule: the loss of each ligand, the scissions of small fragments, chosen transfers of H and of ligands, and the ways to volatile products. A step outside that list may be faster. A metal complex or silane that any of our cycles doses is taken only in the pose in which it lands, even where a step makes it on the face. Some have a form that is lower by 0.2 to about 2 eV, so such a step can be far too slow. A larger ligand breaks down only by the one or two routes that a rough search with the learned potential PET-MAD found easiest, and takes H in one order. That choice matters: for one Ru precursor, adding other cycles' carbon fragments cut the growth 7 to 600 times, and the precursor's own deposition thousands of times.", "rates": "Harmonic transition-state theory, on the adsorbates' own modes less a saddle's lowest, with those under 50 cm⁻¹ raised to that, and ideal gases with their full entropy. There's no tunnelling, and equivalent paths count once. Diffusion and a molecule's landing in its adsorbed state are assumed to have no barrier. An atom joins or leaves a solid, with no barrier, as a bare adatom. On a flat face a lone one usually lies well above the solid, so the last ligand may leave more easily at a real step or island. A metal atom can also do so with one of the face's O, as at a kink, and in a further run with one halogen. Either can give etching, which may or may not be real. Where DFT's layers of a compound film's own elements, or of Al or Zn, gather into islands, atoms also pass straight between those and the solids, which can speed etching as well as growth, though a step's values are a lone adatom's. Other atoms first have to leave theirs.", "simulation": "Our own mean-field rate equations, with 15 sites a nm² and nothing fitted to measurements, ran from the clean face for up to 100 cycles. Residues can go on building up for thousands, so even a growth that isn't marked as still changing may later fall, or stop. By-products never return, one with a metal, Si or B but no C or H leaves no faster than its vapour pressure in that functional allows (where it isn't also a reactant, and the calculated solids and 100 Pa of O2 can make it up; RPBE's is often many powers of ten above the others', and can give false etching), and the face keeps its structure. In a cycle, residues stay on top and block the face, and a solid that their chemical potentials favour is only noted. The precursor was also run by itself, on the steps that all its cycles on this face share, and once more with its metal's carbides, nitrides, oxides and phosphides free to grow and one atomic layer of the film within reach. Any carbon of its own can also become graphite, with no barrier, in a third such run, and in no other. In those three its own O, and its N except on a nitride, are crowded as its other fragments are. No other solid has a surface of its own, so the model can miss the growth of an oxide that ends a real window. The cycles ended sooner only where they repeated exactly, or were very slow to integrate. Any others are marked as still changing if their deposit varied by over 5% plus 0.005 atoms a nm² in the last 30, unless they swing. A swing's mean can depend on the time steps. Si or B that nothing takes up stays adsorbed, so its dose limits itself by assumption. Bare foreign adatoms that are under 1e-20 a site name no solid, unless the face also holds islands of them, or bare carbon chains.", "crowding": "A fragment's binding weakens as in DFT's layers of it, or of one with the same two or more atoms other than H, and steeply beyond the densest, which a small cell can make too sharp for a large ligand. Any other, and NH3, is raised by the layer's spreading pressure times its van der Waals footprint, and if it's volatile by at most its binding. Any attraction in DFT's layers is left out, unless single atoms gather into islands. A gas with a calculated vapour pressure counts as volatile above 1e-4 Pa, a sharp switch that can itself start or stop the growth. Only this cycle's own layers lend their curves, so another cycle on this face may crowd the same fragment differently. A molecule that may lie on top of the layer takes almost no room, so one that evaporates slowly can pile up past a layer. A metal complex's saddle is raised as its reactants are, and any other by the mean of its two sides. There are no hydrogen bonds between unlike species, so NH3 and H2O are hindered too much. In 5678 of our rev-vdW-DF2 calculations of a fragment or a saddle in a layer of another, made after this rule was chosen, the mean rise was 0.52 eV, and 0.80 eV by this rule, whose mean error was 0.50 eV (77% of the rises' mean size). 40% of those layers were of O, CO, Cl or F, and 75% on pure metals. A full layer can jam, since a step's products need their whole size in it, which can give a false lack of growth. Growth can be very sensitive to those sizes: making one residue 7% smaller cut one cycle's a hundredfold, and giving fragments that differ only in H their own sizes, in place of one, moved some onsets by over 200 K, in several functionals alike. The model also assumes that H crowds only H, that bare metal atoms crowd only each other, that a co-reactant's own O, N, halogen, Si, B, Al or Zn species crowd only each other (but for O beside a halide or oxide precursor), and that all the rest crowd each other. In DFT's layers those groups do crowd each other. The assumption stands in for a real layer's defects and for reactions on top of it, so the groups' amounts can add up to more than a real face holds. One further run has a single group. Where a layer was calculated in two cells, and its lone fragment binds more strongly in the wider one than in the narrower, that gain is left out, as is any smaller repulsion."}, "checks_against_measurements": ["This model missed our pass mark against published processes (70% of each outcome right, and temperatures within 50 K, better than guessing their median and 75% in order). So did an earlier version, whose cases guided its changes. It ran at its own doses, on flat faces, and is fitted to no case, but wasn't built blind to any. Growth counted, self-limited or not, at any temperature that the paper tried, unless one foreign solid stayed favoured. The figures are rev-vdW-DF2's. Its new cases are too few for a pass. Of 6 processes that grew the metal, it grew it in 3, but all of those are just old cases with one more dose. In 6 that grew an oxide or a nitride, it grew no metal, but nothing else either. For 7 precursors, its temperatures of decomposition were a mean 219 K from the published ones (42% of the absolute temperature; +162 K with its sign), or 120 K (23%; +40 K) if their carbon can become graphite, against 85 K for guessing their median. Many of the published ones are only upper bounds, and one is disputed. On the old cases, which are no test of the changes, it grew the metal in 19 of the 24 that did (RPBE in 4, and rev-vdW-DF2 in 2 if every adsorbate crowds every other), and wrongly in 3 of the 11 that didn't. It was off by 78 K (16%; +58 K) in 18 lowest reported temperatures of growth, against 47 K for guessing, and by 267 K (50%; +255 K) in 8 of decomposition, or 126 K (24%; +37 K) with graphite, against 86 K. Temperatures outside 50 to 650 °C count as those ends, and without graphite 9 of the 15 precursors didn't decompose below 650 °C. Most of the processes that grew the metal burn the ligands of Ru, Rh or Ir, and none confirms the model's growth from a chloride, or of a silicide or an aluminide.", "Against the tabulated enthalpies of 26 whole reactions of 12 precursors (halides, carbonyls and RuO₄), for each molecule of precursor, the mean absolute error was 1.57 eV (47% of the mean size) in rev-vdW-DF2, 1.59 (47%) in r²SCAN+rVV10, 1.94 (57%) in optB88-vdW and 1.76 (52%) in RPBE. Every one was too far uphill in every method, so the methods' spread doesn't show this error. VASP repeated three of them in all but RPBE, and was a further 0.05 to 0.36 eV uphill (2% to 13% of the error). In rev-vdW-DF2, 93 differences between them of over 0.3 eV (5.1 on average) were 15% off, and 95% had the right sign. So rev-vdW-DF2 missed our pass mark (0.5 eV and 15%). For 3 that burn two precursors' ligands, the mean absolute error was 5.53 eV (8.9% of the mean size) in rev-vdW-DF2, 4.46 (7.1%) in r²SCAN+rVV10, 5.67 (9.1%) in optB88-vdW and 4.88 (7.8%) in RPBE. So rev-vdW-DF2 missed our pass mark (the same).", "Against 15 barriers of small molecules on Ru, Rh, Ir and NiAl, derived from measurements (three are those of functionals that match molecular beams, one of them RPBE), the mean absolute error was 0.41 eV (46% of the mean size) in rev-vdW-DF2, 0.50 (55%) in r²SCAN+rVV10, 0.35 (39%) in optB88-vdW and 0.16 (18%) in RPBE. On average rev-vdW-DF2 put the 7 from the gas 0.56 eV (77%) too low, the 5 splittings on the surface 0.29 eV (31%) too low and the 3 recombinations 0.28 eV (22%) too high. In rev-vdW-DF2, 29 differences between them of over 0.2 eV (0.87 on average) were 58% off, and 86% had the right sign. So rev-vdW-DF2 missed our pass mark (0.2 eV and 25%, with differences under 50% off and 85% right in sign). RPBE met it. Trends between faces are barely tested. No measured case had a halogen, a precursor or a large ligand, or was on Mo or a silicide.", "Against 9 binding energies of H, O and small molecules on Ru, Rh and Ir, derived from measurements, the mean absolute error was 0.33 eV (29% of the mean size) in rev-vdW-DF2, 0.49 (43%) in r²SCAN+rVV10, 0.33 (29%) in optB88-vdW and 0.29 (25%) in RPBE. In rev-vdW-DF2, all of them were too strong. RPBE's error is mostly that of NH₃ and two alkanes, which it binds too weakly or not at all. In rev-vdW-DF2, 7 differences between them of over 0.2 eV (0.61 on average) were 25% off, and 100% had the right sign. So rev-vdW-DF2 missed our pass mark (0.2 eV and 25%, with differences under 50% off and 85% right in sign). Trends between faces are barely tested. No measured case had a halogen, a precursor or a large ligand, or was on Mo or a compound."], "this_network": {"fragments": 80, "steps": {"with a saddle": 100, "with no saddle on their lowest proposed path": 5, "with an estimated top": 8, "dropped, since a fragment of theirs falls apart by itself": 8}, "layers": 14}, "how_steps_are_given": "Each functional's list is the reaction energy and the barrier (electronic, in eV), and log10 of the rate constant per second at 200, 300 and 400 °C. All are for the bare face, and count from reactants that lie apart, so crowding changes them. A rate is the constant times each reactant's coverage, and a landing's is for one site at its dose's pressure. The bonds and the prefactor are rev-vdW-DF2's, and the prefactor goes with the electronic barrier at 300 °C. The lists of fastest steps rank only scissions, chosen transfers and desorption, and not additions or most other reverse steps, which may be faster.", "cycle": {"simulation": "rev-vdW-DF2's at 400 °C", "outcome": "no growth of Ir, with solid C favoured", "route": "A closed route for one unit of film, which doesn't run at any useful rate. It's pieced together from the commonest steps in any of that simulation's cycles, with a preference for taking up a co-reactant and for ordinary by-products.", "net": {"reaction": "Ir(hfac)(CO)2(g) + 1/2 SiH(CH3)3(g) → Ir(s) + 1/2 Si(CH3)3(OC(CF3)(CHC(CF3)(O)))(g) + 1/2 Hhfac(g) + 2 CO(g)", "electronic energy, and free energy at 200, 300 and 400 °C with each gas at 1 bar, in eV": {"rev-vdW-DF2": [0.82, -0.38, -0.61, -0.84], "r²SCAN+rVV10": [0.89, -0.3, -0.54, -0.77], "optB88-vdW": [0.87, -0.32, -0.55, -0.78], "RPBE": [1.08, -0.11, -0.34, -0.57]}, "agreement": "The functionals agree on the sign at 300 °C, where they differ by up to 0.27 eV, or 53% of its mean size.", "by_other_methods": {"about": "Enthalpy at 298 K, partly from measurement. The gases and the solid's free atoms are in each method, in Gaussians, with rev-vdW-DF2's vibrations. The atoms condense by their elements' measured enthalpies of sublimation (CRC Handbook, 2000), and a compound forms from its elements in rev-vdW-DF2. It has no spin–orbit coupling, whose lowering of a heavy atom would put deposition further downhill. No rate or simulation uses it. Against the tabulated enthalpies of 12 reductions of gaseous halides and oxides by H₂, the mean absolute error was 0.46 eV (20% of the mean size) in ωB97M-V, 0.55 (23%) in ωB97M(2) and 0.35 (15%) in CCSD(T). So ωB97M-V missed our pass mark (0.5 eV and 15%). On the 26 reactions by which the slabs' methods were checked, the mean absolute error was 0.72 eV (21% of the mean size) in ωB97M-V, 0.85 (25%) in ωB97M(2) and 0.32 (9.4%) in CCSD(T). On the 3 that burn ligands, the mean absolute error was 1.68 eV (2.7% of the mean size) in ωB97M-V, 1.68 (2.7%) in ωB97M(2) and 0.32 (2.1%) in CCSD(T) (on the 1 that gave a value). No scored case had Rh or Ir.", "enthalpy_at_25_°C_eV": {"CCSD(T)": 0.43, "ωB97M-V": 0.08, "ωB97M(2)": 0.9}}}, "doses": [{"dose": "Ir(hfac)(CO)2", "sum": "Ir(hfac)(CO)2(g) + 1/2 C2* → Ir(s) + CF3C(O)CC(CF3)O* + 2 CO(g) + CH*", "steps": [{"step": "Ir(hfac)(CO)2(g) → Ir(hfac)(CO)2*", "rev-vdW-DF2": [-2.85, 0.0, 3.6, 3.5, 3.5], "r²SCAN+rVV10": [-3.62, 0.0, 3.6, 3.5, 3.5], "optB88-vdW": [-2.84, 0.0, 3.6, 3.5, 3.5], "RPBE": [-0.07, 0.0, -2.3, -2.4, -2.4]}, {"step": "Ir(hfac)(CO)2* → Ir(hfac)(CO)* + CO*", "rev-vdW-DF2": [-0.17, 0.32, 9.6, 10.3, 10.7], "r²SCAN+rVV10": [-0.23, 0.28, 10.1, 10.6, 11.0], "optB88-vdW": [-0.2, 0.3, 9.8, 10.4, 10.8], "RPBE": [-0.38, 0.22, 10.6, 11.1, 11.4], "bonds_at_the_saddle": "Ir–C 2.92 Å", "log10_prefactor": 13.1}, {"step": "Ir(hfac)(CO)* → Ir(hfac)* + CO*", "rev-vdW-DF2": [-0.08, 0.44, 8.3, 9.2, 9.9], "r²SCAN+rVV10": [0.15, 0.65, 6.2, 7.4, 8.3], "optB88-vdW": [-0.07, 0.43, 8.5, 9.4, 10.0], "RPBE": [-1.31, 0.0, 13.0, 13.1, 13.1], "bonds_at_the_saddle": "Ir–C 2.72 Å", "log10_prefactor": 13.1}, {"step": "Ir(hfac)* → Ir(CF3C(O)CC(CF3)O)* + H*", "rev-vdW-DF2": [0.0, 1.24, 1.0, 2.9, 4.4], "r²SCAN+rVV10": [-0.38, 1.02, 3.4, 5.0, 6.1], "optB88-vdW": [0.13, 1.4, -0.7, 1.6, 3.2], "RPBE": [1.36, 2.58, -13.3, -8.8, -5.6], "bonds_at_the_saddle": "C–H 1.50 Å", "log10_prefactor": 13.9}, {"step": "Ir(CF3C(O)CC(CF3)O)* → Ir* + CF3C(O)CC(CF3)O*", "rev-vdW-DF2": [0.37, 1.01, 2.5, 4.5, 5.8], "r²SCAN+rVV10": [0.48, 1.1, 1.5, 3.6, 5.1], "optB88-vdW": [0.31, 0.95, 3.2, 5.0, 6.3], "RPBE": [0.12, 0.87, 4.0, 5.7, 6.8], "bonds_at_the_saddle": "Ir–O 2.61 Å", "log10_prefactor": 13.4}, {"step": "C2* + H* → CHC*", "times": "1/2", "rev-vdW-DF2": [-0.69, 0.75, 5.4, 6.8, 7.7], "r²SCAN+rVV10": [-0.64, 0.8, 4.9, 6.3, 7.3], "optB88-vdW": [-0.75, 0.78, 5.0, 6.5, 7.5], "RPBE": [-0.76, 0.76, 5.2, 6.6, 7.6], "bonds_at_the_saddle": "C–H 1.53 Å", "log10_prefactor": 13.3}, {"step": "CHC* → CH* + C*", "times": "1/2", "rev-vdW-DF2": [-0.72, 0.72, 5.1, 6.4, 7.3], "r²SCAN+rVV10": [-0.79, 0.73, 5.1, 6.4, 7.3], "optB88-vdW": [-0.68, 0.74, 5.0, 6.3, 7.2], "RPBE": [-0.65, 0.76, 4.8, 6.1, 7.1], "bonds_at_the_saddle": "C–C 2.29 Å", "log10_prefactor": 12.8}, {"step": "CO* → CO(g)", "times": "2", "rev-vdW-DF2": [2.18, 2.18, -6.5, -2.7, 0.0], "r²SCAN+rVV10": [2.43, 2.43, -9.2, -4.8, -1.8], "optB88-vdW": [2.13, 2.13, -6.0, -2.3, 0.4], "RPBE": [1.8, 1.8, -2.5, 0.7, 2.9], "log10_prefactor": 16.5}, {"step": "C* + H* → CH*", "times": "1/2", "rev-vdW-DF2": [-0.47, 0.63, 6.5, 7.6, 8.4], "r²SCAN+rVV10": [-0.37, 0.68, 6.0, 7.2, 8.1], "optB88-vdW": [-0.5, 0.66, 6.2, 7.3, 8.2], "RPBE": [-0.54, 0.62, 6.6, 7.7, 8.5], "bonds_at_the_saddle": "C–H 1.53 Å", "log10_prefactor": 13.2}, {"step": "Ir* → Ir(s)", "reaction_energy_eV": {"rev-vdW-DF2": -1.83, "r²SCAN+rVV10": -1.93, "optB88-vdW": -1.73, "RPBE": -1.72}}]}, {"dose": "SiH(CH3)3", "sum": "CF3C(O)CC(CF3)O* + 1/2 SiH(CH3)3(g) + CH* → 1/2 Si(CH3)3(OC(CF3)(CHC(CF3)(O)))(g) + 1/2 Hhfac(g) + 1/2 C2*", "steps": [{"step": "CF3C(O)CC(CF3)O* → CC(CF3)O* + CF3CO*", "rev-vdW-DF2": [-0.19, 0.61, 6.9, 7.9, 8.6], "r²SCAN+rVV10": [-0.28, 0.56, 7.4, 8.3, 9.0], "optB88-vdW": [-0.11, 0.7, 5.9, 7.1, 7.9], "RPBE": [-0.24, 0.77, 5.0, 6.4, 7.3], "bonds_at_the_saddle": "C–C 1.98 Å", "log10_prefactor": 13.2}, {"step": "SiH(CH3)3(g) → SiH(CH3)3*", "times": "1/2", "rev-vdW-DF2": [-0.43, 0.0, 5.0, 4.9, 4.9], "r²SCAN+rVV10": [-0.56, 0.0, 5.0, 4.9, 4.9], "optB88-vdW": [-0.55, 0.0, 5.0, 4.9, 4.9], "RPBE": [0.34, 0.34, -0.9, -0.1, 0.5]}, {"step": "SiH(CH3)3* → Si(CH3)3* + H*, with no saddle by assumption", "times": "1/2", "note": "Many starts of SiH(CH3)3* fell apart as they relaxed on the learned potential PET-MAD, so the simulation lets it split and rejoin with no saddle, beside any path that has one. DFT didn't test that.", "reaction_energy_eV": {"rev-vdW-DF2": -1.47, "r²SCAN+rVV10": -1.7, "optB88-vdW": -1.39, "RPBE": -1.08}}, {"step": "CH* → C* + H*", "times": "1/2", "rev-vdW-DF2": [0.47, 1.1, 2.6, 4.5, 5.8], "r²SCAN+rVV10": [0.37, 1.05, 3.2, 4.9, 6.2], "optB88-vdW": [0.5, 1.17, 1.9, 3.9, 5.3], "RPBE": [0.54, 1.17, 1.9, 3.9, 5.3], "bonds_at_the_saddle": "C–H 1.53 Å", "log10_prefactor": 14.2}, {"step": "CH* + C* → CHC*", "times": "1/2", "rev-vdW-DF2": [0.72, 1.44, -2.3, 0.4, 2.3], "r²SCAN+rVV10": [0.79, 1.53, -3.2, -0.4, 1.6], "optB88-vdW": [0.68, 1.41, -2.0, 0.6, 2.5], "RPBE": [0.65, 1.41, -2.0, 0.7, 2.5], "bonds_at_the_saddle": "C–C 2.29 Å", "log10_prefactor": 13.0}, {"step": "CHC* → C2* + H*", "times": "1/2", "rev-vdW-DF2": [0.69, 1.44, -0.7, 1.7, 3.5], "r²SCAN+rVV10": [0.64, 1.44, -0.7, 1.8, 3.5], "optB88-vdW": [0.75, 1.53, -1.6, 1.0, 2.8], "RPBE": [0.76, 1.52, -1.6, 1.0, 2.9], "bonds_at_the_saddle": "C–H 1.53 Å", "log10_prefactor": 14.4}, {"step": "CC(CF3)O* + H* → CHC(CF3)O*", "rev-vdW-DF2": [-0.11, 0.5, 7.8, 8.7, 9.3], "r²SCAN+rVV10": [0.02, 0.51, 7.7, 8.6, 9.2], "optB88-vdW": [-0.19, 0.52, 7.6, 8.5, 9.1], "RPBE": [-0.34, 0.5, 7.7, 8.6, 9.2], "bonds_at_the_saddle": "C–H 1.54 Å", "log10_prefactor": 13.0}, {"step": "CHC(CF3)O* + CF3CO* → hfac*", "rev-vdW-DF2": [0.39, 0.83, 3.6, 5.1, 6.2], "r²SCAN+rVV10": [0.33, 0.88, 3.1, 4.7, 5.9], "optB88-vdW": [0.39, 0.77, 4.2, 5.7, 6.7], "RPBE": [1.02, 1.12, 0.6, 2.6, 4.1], "bonds_at_the_saddle": "C–C 2.14 Å", "log10_prefactor": 12.5}, {"step": "hfac* + Si(CH3)3* → Si(CH3)3(OC(CF3)(CHC(CF3)(O)))*", "times": "1/2", "rev-vdW-DF2": [-0.01, 1.15, -0.2, 1.9, 3.5], "r²SCAN+rVV10": [0.03, 1.29, -1.7, 0.7, 2.4], "optB88-vdW": [-0.09, 1.12, 0.1, 2.2, 3.7], "RPBE": [0.05, 1.4, -2.8, -0.2, 1.6], "bonds_at_the_saddle": "Si–O 2.16 Å", "log10_prefactor": 12.0}, {"step": "Si(CH3)3(OC(CF3)(CHC(CF3)(O)))* → Si(CH3)3(OC(CF3)(CHC(CF3)(O)))(g)", "times": "1/2", "rev-vdW-DF2": [2.08, 2.08, -1.1, 2.8, 5.4], "r²SCAN+rVV10": [2.81, 2.81, -8.9, -3.7, -0.1], "optB88-vdW": [2.15, 2.15, -1.9, 2.1, 4.8], "RPBE": [-0.73, 0.0, 13.0, 13.1, 13.1], "log10_prefactor": 21.0}, {"step": "hfac* + H* → Hhfac*", "times": "1/2", "rev-vdW-DF2": [-0.03, 0.67, 6.3, 7.5, 8.3], "r²SCAN+rVV10": [0.03, 0.85, 4.4, 5.9, 7.0], "optB88-vdW": [-0.02, 0.67, 6.3, 7.5, 8.3], "RPBE": [-0.08, 0.51, 7.9, 8.8, 9.5], "bonds_at_the_saddle": "O–H 1.40 Å", "log10_prefactor": 13.4}, {"step": "Hhfac* → Hhfac(g)", "times": "1/2", "rev-vdW-DF2": [1.72, 1.72, 1.7, 4.8, 7.0], "r²SCAN+rVV10": [2.37, 2.37, -5.2, -0.9, 2.1], "optB88-vdW": [1.73, 1.73, 1.6, 4.8, 6.9], "RPBE": [-0.38, 0.0, 13.0, 13.1, 13.1], "log10_prefactor": 20.0}]}]}, "competing_reactions": {"fastest_steps_of_each_reactant_and_ligand": {"Ir(hfac)(CO)2*": [{"step": "Ir(hfac)(CO)2* → Ir(hfac)(CO)* + CO*", "values": "as above"}, {"step": "Ir(hfac)(CO)2* → Ir(CO)2* + hfac*", "note": "Its top is the highest of several saddles.", "rev-vdW-DF2": [0.14, 0.85, 4.2, 5.8, 6.9], "r²SCAN+rVV10": [0.12, 0.81, 4.6, 6.1, 7.2], "optB88-vdW": [0.18, 0.87, 3.9, 5.6, 6.7], "RPBE": [-0.08, 0.88, 3.9, 5.5, 6.7], "bonds_at_the_saddle": "Ir–O 2.31 Å", "log10_prefactor": 13.3}, {"step": "Ir(hfac)(CO)2* → Ir(CF3C(O)CC(CF3)O)(CO)2* + H*", "rev-vdW-DF2": [-0.1, 1.06, 3.5, 5.3, 6.6], "r²SCAN+rVV10": [-0.16, 1.05, 3.7, 5.4, 6.7], "optB88-vdW": [0.01, 1.18, 2.2, 4.2, 5.6], "RPBE": [-0.15, 1.0, 4.1, 5.8, 7.0], "bonds_at_the_saddle": "C–H 1.47 Å", "log10_prefactor": 14.6}, {"step": "Ir(hfac)(CO)2* → Ir(hfac)(CO)2(g)", "rev-vdW-DF2": [2.85, 2.85, -10.7, -5.4, -1.8], "r²SCAN+rVV10": [3.62, 3.62, -18.9, -12.2, -7.5], "optB88-vdW": [2.84, 2.84, -10.7, -5.4, -1.7], "RPBE": [0.07, 0.07, 13.0, 13.1, 13.1], "log10_prefactor": 19.6}], "SiH(CH3)3*": [{"step": "SiH(CH3)3* → Si(CH3)3* + H*, with no saddle by assumption", "values": "as above"}, {"step": "SiH(CH3)3* → SiH(CH3)3(g)", "rev-vdW-DF2": [0.43, 0.43, 10.6, 11.3, 11.8], "r²SCAN+rVV10": [0.56, 0.56, 9.2, 10.2, 10.8], "optB88-vdW": [0.55, 0.55, 9.4, 10.3, 10.9], "RPBE": [-0.34, 0.0, 13.0, 13.1, 13.1], "log10_prefactor": 15.1}, {"step": "SiH(CH3)3* → Si(CH3)3* + H*", "note": "Its top isn't a converged saddle, but is held where a learned potential's was.", "rev-vdW-DF2": [-1.47, 0.16, 10.6, 10.9, 11.1], "r²SCAN+rVV10": [-1.7, 0.15, 10.6, 10.9, 11.1], "optB88-vdW": [-1.39, 0.17, 10.4, 10.7, 11.0], "RPBE": [-1.08, 0.1, 11.1, 11.3, 11.5], "log10_prefactor": 12.2}], "CO*": [{"step": "CO* → CO(g)", "values": "as above"}, {"step": "CO* → C* + O*", "rev-vdW-DF2": [1.25, 3.12, -20.5, -14.8, -10.8], "r²SCAN+rVV10": [1.18, 3.24, -21.8, -15.9, -11.8], "optB88-vdW": [1.36, 3.23, -21.7, -15.8, -11.7], "RPBE": [1.66, 3.49, -24.5, -18.1, -13.6], "bonds_at_the_saddle": "C–O 1.82 Å", "log10_prefactor": 12.6}], "hfac*": [{"step": "hfac* → CHC(CF3)O* + CF3CO*", "rev-vdW-DF2": [-0.39, 0.44, 8.8, 9.6, 10.2], "r²SCAN+rVV10": [-0.33, 0.55, 7.6, 8.6, 9.3], "optB88-vdW": [-0.39, 0.38, 9.4, 10.1, 10.6], "RPBE": [-1.02, 0.1, 12.4, 12.6, 12.7], "bonds_at_the_saddle": "C–C 2.14 Å", "log10_prefactor": 13.5}, {"step": "hfac* → CF3C(O)CC(CF3)O* + H*", "rev-vdW-DF2": [-0.09, 0.68, 7.6, 8.6, 9.4], "r²SCAN+rVV10": [-0.07, 0.7, 7.4, 8.5, 9.3], "optB88-vdW": [-0.1, 0.78, 6.6, 7.8, 8.6], "RPBE": [-0.44, 0.65, 7.9, 8.9, 9.6], "bonds_at_the_saddle": "C–H 1.54 Å", "log10_prefactor": 14.6}]}, "the_precursor_alone": {"about": "One dose and purge of the precursor on the clean face at 400 °C, in rev-vdW-DF2's simulation.", "gases_given_off_less_taken_up_per_nm2": {"CO(g)": 6.2, "Ir(hfac)(CO)2(g)": -3.1, "CF3CHO(g)": 2.1, "H2(g)": 0.48, "CO2(g)": 0.32, "HF(g)": 0.11, "O2(g)": 0.1}, "left_on_each_nm2": {"CF*": 4.5, "CF3C(O)CC(CF3)O*": 1.1, "O*": 0.77, "CC(CF3)O*": 0.41, "CF3CO*": 0.15}, "one_of_its_routes": "Ir(hfac)(CO)2(g) → Ir(s) + CF3C(O)CC(CF3)O* + 2 CO(g) + 1/2 H2(g)", "steps": [{"step": "Ir(hfac)(CO)2(g) → Ir(hfac)(CO)2*", "values": "as above"}, {"step": "Ir(hfac)(CO)2* → Ir(hfac)(CO)* + CO*", "values": "as above"}, {"step": "Ir(hfac)(CO)* → Ir(CO)* + hfac*", "note": "Its top is the highest of several saddles.", "rev-vdW-DF2": [0.27, 0.68, 5.7, 6.9, 7.8], "r²SCAN+rVV10": [0.24, 0.67, 5.9, 7.1, 7.9], "optB88-vdW": [0.35, 0.74, 5.1, 6.4, 7.4], "RPBE": [0.34, 0.74, 5.1, 6.4, 7.4], "bonds_at_the_saddle": "Ir–O 3.19 Å", "log10_prefactor": 13.0}, {"step": "hfac* → CF3C(O)CC(CF3)O* + H*", "values": "as above"}, {"step": "Ir(CO)* → Ir* + CO*", "rev-vdW-DF2": [0.11, 0.48, 7.4, 8.2, 8.8], "r²SCAN+rVV10": [0.08, 0.45, 7.6, 8.4, 9.0], "optB88-vdW": [0.12, 0.52, 6.9, 7.9, 8.5], "RPBE": [0.26, 0.73, 4.7, 6.0, 7.0], "bonds_at_the_saddle": "Ir–C 2.27 Å", "log10_prefactor": 12.4}, {"step": "CO* → CO(g)", "times": "2", "values": "as above"}, {"step": "2 H* → H2*", "times": "1/2", "rev-vdW-DF2": [0.96, 1.01, 4.0, 6.0, 7.3], "r²SCAN+rVV10": [1.18, 1.19, 2.2, 4.4, 6.0], "optB88-vdW": [0.88, 0.95, 4.7, 6.5, 7.8], "RPBE": [0.77, 0.93, 4.9, 6.7, 7.9], "bonds_at_the_saddle": "H–H 0.76 Å", "log10_prefactor": 14.9}, {"step": "H2* → H2(g)", "times": "1/2", "rev-vdW-DF2": [0.05, 0.05, 11.1, 11.0, 11.0], "r²SCAN+rVV10": [0.06, 0.06, 11.0, 10.9, 10.9], "optB88-vdW": [0.06, 0.06, 11.0, 10.9, 10.9], "RPBE": [-0.02, 0.0, 11.8, 11.6, 11.5], "log10_prefactor": 11.4}, {"step": "Ir* → Ir(s)", "values": "as above"}]}, "by_thermodynamics": {"about": "Each reactant's most favourable overall reaction by itself or with the film, whatever its rate, among the calculated solids and this network's gases, by rev-vdW-DF2's free energy at 300 °C.", "Ir(hfac)(CO)2": {"reaction": "Ir(hfac)(CO)2(g) → 5/6 IrF6(s) + 1/6 Ir(s) + 5 C(s) + 2 CO2(g) + HF(g)", "electronic energy, and free energy at 200, 300 and 400 °C with each gas at 1 bar, in eV": {"rev-vdW-DF2": [-0.59, -1.8, -2.03, -2.26], "r²SCAN+rVV10": [-0.62, -1.82, -2.05, -2.28], "optB88-vdW": [-0.9, -2.1, -2.33, -2.56], "RPBE": [0.02, -1.19, -1.42, -1.65]}, "agreement": "The functionals agree on the sign at 300 °C, where they differ by up to 0.91 eV, or 46% of its mean size."}, "SiH(CH3)3": {"reaction": "3 Ir(s) + SiH(CH3)3(g) → Ir3Si(s) + 1/2 C(s) + 5/2 CH4(g)", "electronic energy, and free energy at 200, 300 and 400 °C with each gas at 1 bar, in eV": {"rev-vdW-DF2": [-1.83, -2.56, -2.71, -2.85], "r²SCAN+rVV10": [-1.91, -2.64, -2.79, -2.94], "optB88-vdW": [-1.65, -2.38, -2.53, -2.67], "RPBE": [-1.81, -2.54, -2.69, -2.83]}, "agreement": "The functionals agree on the sign at 300 °C, where they differ by up to 0.26 eV, or 10% of its mean size."}}, "decomposition_in_the_gas": {"method": "Single points in Gaussian bases in our DFT code, on PBE0-D3(BJ) structures, for the single steps that a search with the learned potential OrbMol-v2 found likeliest. Saddles have transition-state theory's rates, and bonds that break without one a ceiling, from rejoining at every collision. The rates are for 10 Pa of the vapour in 100 Pa of N2, and are forward ones alone, so less is lost where the products rejoin. Surfaces, chains and routes of several steps aren't counted, and can be far faster. Against 5 measured rates of silanes' and aluminium alkyls' eliminations at high pressure, the rates were off by a mean factor of 18.1 in ωB97M-V, 19.8 in PBE0-D3(BJ) and 86.0 in r²SCAN-D4. As free-energy barriers, in ωB97M-V, 8 differences between them of over 0.2 eV (0.68 on average) were 29% off, and 100% had the right sign. So ωB97M-V missed our pass mark (tenfold, with differences under 50% off and 85% right in sign). No transition metal's rate was checked, nor the slowing at low pressure. These rates aren't in the simulation.", "Ir(hfac)(CO)2": {"fastest_at_400_°C": "Ir(hfac)(CO)2 → Ir(hfac)(CO) + CO", "log10 of a ceiling on the calculated channels' forward rate per second at 200, 300 and 400 °C": {"ωB97M-V": [-11.9, -6.6, -2.9], "PBE0-D3(BJ)": [-14.6, -9.0, -4.9], "r²SCAN-D4": [-12.3, -7.7, -4.5], "ωB97M(2)": [-13.8, -8.2, -4.3], "CCSD(T)": [-13.0, -7.5, -3.6]}}, "SiH(CH3)3": {"fastest_at_400_°C": "SiH(CH3)3 → Si(CH3)2 + CH4", "log10 of the calculated channels' forward rate per second at 200, 300 and 400 °C": {"ωB97M-V": [-21.5, -15.3, -10.8], "PBE0-D3(BJ)": [-20.0, -14.0, -9.5], "r²SCAN-D4": [-19.3, -13.0, -8.4], "ωB97M(2)": [-22.0, -15.7, -11.0], "CCSD(T)": [-21.1, -14.9, -10.3]}}}}, "simulated_growth": {"about": "Simulated every 25 °C. Growth is the metal's atoms a nm² in the last cycle, and counts from 0.15. It's unlimited, as in chemical vapour deposition, if it's over 30 or if a dose of the precursor by itself still deposits over a quarter as much after 200 to 1,900 s of it, on the shared steps, which lack any traps or routes that this cycle's add. That deposit may then still be changing, by tenfold or more. What one reactant deposits otherwise is named at about that share, and etching is a net loss of the metal. Such rates assume an endless supply of gas. Self-limited growth needn't be saturated, since the cycle may clear the residues that stop a reactant by itself. A window is where growth is self-limited, the metal's share of the deposit is within 9 at.% of the film's, the precursor doesn't go on depositing with its residues, and no foreign solid is named. One is named only if it's favoured at the end of every dose (in unlimited growth, of the precursor's), among the elements and the incomplete set of compounds, nearly all binary, that were calculated. The face also has to hold over one atom a nm² of each of its foreign elements, even if only in whole ligands, so a solid may be favoured within a window too. Of several, the one that gains most for each of its atoms is named, though another may be more stable. All four functionals put every checked deposition from a halide, a carbonyl or RuO4 too far uphill, by about half of its enthalpy's mean size, so a lack of growth, or etching, may be false even where they agree.", "doubt": "The precursor's carbon has no sink in the model's main runs, so any that stays shuts the face, and limits the growth by assumption. A lack of deposition by the precursor alone, or a window's upper end, is therefore no sign that it's stable. In the other limit, if its carbon can also become graphite with no barrier, which may be too easy, the precursor alone still stops up to 650 °C in rev-vdW-DF2. Other residues, or fragments that don't reach bare C, can still shut the face, so that is no sign of stability either.", "rev-vdW-DF2": {"outcomes": {"50 to 125 °C": "no growth of Ir, with solid SiO2 favoured", "150 °C": "no growth of Ir, with solid C favoured", "175 to 350 °C": "no growth of Ir, with solid SiO2 favoured", "375 to 650 °C": "no growth of Ir, with solid C favoured"}, "°C": [100, 150, 200, 250, 300, 350, 400], "Ir in a cycle": [0, 0, 0, 0, 0.0058, 0, 0], "Ir from the precursor alone, with no sink for its carbon": [0, 0.011, 0, 0, 0, 0, 0], "Ir from the precursor alone, if its residues can form solids, and its carbon graphite, with no barrier": [0, 0.013, 0, 0, 0, 0, 0], "still_changing_in_the_last_cycle": "300 and 375 °C", "C left in broken ligands by its first dose": [6.0, 6.3, 6.9, 11, 12, 12, 11], "at_400_°C_where_the_cycles_give_no_growth": {"left_on_each_nm2": {"Si*": 11, "CF*": 10}, "most_limiting_step": "None was confirmed. Making Ir(hfac)(CO)2* → Ir(CO)2* + hfac* ten times faster both ways raises the growth a few cycles later from 5e-05 to 0.00012, the most of 26 tried that pile up no residue, but that gain fades. Over the last 20 of 200 more cycles the mean growth is 0.00011 with that haste, and 8.7e-05 without. No other step was followed so long."}}, "r²SCAN+rVV10": {"outcomes": {"50 to 425 °C": "no growth of Ir, with solid SiO2 favoured", "450 to 650 °C": "no growth of Ir, with solid C favoured"}, "°C": [100, 150, 200, 250, 300, 350, 400], "Ir in a cycle": [0, 0, 0, 0, 0, 0.0065, 0], "Ir from the precursor alone, with no sink for its carbon": [0, 0, 0, 0, 0, 0, 0], "Ir from the precursor alone, if its residues can form solids, and its carbon graphite, with no barrier": [0, 0, 0.0057, 0, 0, 0, 0], "still_changing_in_the_last_cycle": "350 °C", "C left in broken ligands by its first dose": [6.8, 6.3, 6.6, 8.8, 12, 12, 12], "at_400_°C_where_the_cycles_give_no_growth": {"left_on_each_nm2": {"Si*": 9.9, "CC(CF3)O*": 2.9, "CF*": 1.9, "C2*": 0.24}, "most_limiting_step": "SiH(CH3)3* → Si(CH3)3* + H*, in the dose and purge of SiH(CH3)3. Its barrier on the bare face is 0.00 eV. Made ten times faster both ways, it raises the growth a few cycles later from 0.0039 to 0.021, the most of 21 tried that pile up no residue. Over the last 20 of 200 more cycles the mean growth is 0.0094 with that haste, and 0.0034 without."}}, "optB88-vdW": {"outcomes": {"50 to 350 °C": "no growth of Ir, with solid SiO2 favoured", "375 to 650 °C": "no growth of Ir, with solid C favoured"}, "°C": [100, 150, 200, 250, 300, 350, 400], "Ir in a cycle": [0, 0, 0, 0, 0.011, 0.0059, 0], "Ir from the precursor alone, with no sink for its carbon": [0, 0.016, 0, 0, 0, 0, 0], "Ir from the precursor alone, if its residues can form solids, and its carbon graphite, with no barrier": [0, 0.018, 0, 0, 0, 0, 0], "still_changing_in_the_last_cycle": "300 °C", "C left in broken ligands by its first dose": [6.4, 6.5, 7.6, 12, 13, 13, 12], "at_400_°C_where_the_cycles_give_no_growth": {"left_on_each_nm2": {"CF*": 10, "Si*": 10}, "most_limiting_step": "None was confirmed. Making SiH(CH3)3* → Si(CH3)3* + H* ten times faster both ways raises the growth a few cycles later from 0.00047 to 0.0014, the most of 28 tried that pile up no residue, but that gain fades. Over the last 20 of 200 more cycles the mean growth is 0.00029 with that haste, and 0.00022 without. No other step was followed so long."}}, "RPBE": {"outcomes": {"50 to 650 °C": "no growth of Ir, with solid C favoured"}, "°C": [100, 150, 200, 250, 300, 350, 400], "Ir in a cycle": [0, 0, 0, 0, 0, 0, 0], "Ir from the precursor alone, with no sink for its carbon": [0, 0, 0, 0, 0, 0, 0], "Ir from the precursor alone, if its residues can form solids, and its carbon graphite, with no barrier": [0, 0, 0, 0, 0, 0, 0], "C left in broken ligands by its first dose": [0, 0, 0, 0, 0, 0, 0], "at_400_°C_where_the_cycles_give_no_growth": {"left_on_each_nm2": {"Si*": 8.8, "C*": 3.9}, "most_limiting_step": "C2H2* → C2H2(g), in the dose and purge of SiH(CH3)3. Its barrier on the bare face is 2.31 eV. Made ten times faster both ways, it raises the growth a few cycles later from 1.3e-07 to 1e-06, the most of 29 tried that pile up no residue. Over the last 20 of 200 more cycles the mean growth is 3.4e-06 with that haste, and 1.3e-07 without."}}, "rev-vdW-DF2, if every adsorbate crowds every other": {"50 to 75 °C": "no growth of Ir, with solid C favoured", "100 to 125 °C": "no growth of Ir, with solid SiO2 favoured", "150 to 575 °C": "no growth of Ir, with solid C favoured", "600 to 650 °C": "no growth of Ir, with solid IrSi favoured"}}, "one_simulated_cycle": {"about": "Cycle 100 of rev-vdW-DF2's simulation at 400 °C, on each nm². Only the largest amounts are given.", "doses": [{"dose": "Ir(hfac)(CO)2", "gases_given_off_less_taken_up": {}, "left_after_its_purge": {"Si*": 11, "CF*": 10}}, {"dose": "SiH(CH3)3", "gases_given_off_less_taken_up": {}, "left_after_its_purge": {"Si*": 11, "CF*": 10}}]}, "simulated_window_up_to_400_°C": {"rev-vdW-DF2": "none", "r²SCAN+rVV10": "none", "optB88-vdW": "none", "RPBE": "none", "agreement": "No functional has one.", "rev-vdW-DF2, if every adsorbate crowds every other": "none"}}